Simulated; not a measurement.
{"material": "amorphous C₃₈Si₂₄B₂₀N₁₈ at 3.048 g/cm³", "nominal_atomic_percent": {"B": 20.0, "C": 38.0, "N": 18.0, "Si": 24.0}, "how_its_cells_were_made": "Learned potentials (NEPs) cooled 6 melts of about 100 atoms (starting temperature 4200 to 4900 K) at 9.6 to 40 K/ps, at the stated density. Of several coolings of each, the amorphous one of lowest energy was annealed by the learned potential PET-MAD. The amorphous ones were 6 from NEP89. VASP, in r²SCAN+rVV10 without spin, then relaxed each glass's atoms at 0 K. Springs hindered gas molecules from forming while it was hot. The density is an input. So fast a quench leaves far more dangling bonds than a real film has, and the composition may really crystallise or unmix.", "cells": 6, "density": {"method": "It's an input.", "g_per_cm3": 3.05}, "pressure": {"method": "The static pressure at that density, in r²SCAN+rVV10 by our DFT code.", "known_error": "It was within 1.5 GPa of VASP's in 19 films. It depends on the quench, and isn't a prediction of a deposited film's stress.", "gpa": 7.7}, "thermal_conductivity": {"method": "Calculated by the harmonic theory of Allen and Feldman, in r²SCAN+rVV10 without spin, by our plane-wave PAW DFT code. That relaxed each cell's atoms again at its volume, to 0.003 eV/Å, and found its force constants by perturbation theory, at 500 eV and the k-point (¼, ¼, ¼). They were interpolated to 4×4×4 wavevectors, with the long-ranged forces of the Born charges. Those forces are left out in cells 2 and 5, where the filled and empty levels at that k-point, which may be a defect's, lie within 0.5 eV, and the levels there are smeared by 0.05 eV. A mode's diffusivity sums its couplings to the others by the heat flux, and we gave that sum's delta function a Gaussian's standard deviation of 2.2 meV, which is four spacings of the lower half of the modes. The modes have Bose–Einstein statistics, and the structure is frozen at every temperature. Anharmonicity, the long free paths of sound waves, any electrons' heat and a film's interfaces are left out.", "known_error": "It failed its check, and can read far too low. For 17 films of silicon nitride, silicon and carbon at room temperature, it gave a median 0.7 of the measured value, and 0.4 to 1.0 for eight in ten. It told them apart no better than one constant does. Hydrogenated silicon came out at a third of the measured value, and a bulk diamond-like carbon at under a tenth. Three carbon films read 0.8 to 1.5 at room temperature, and 0.4 to 0.9 at 100 K.", "numerical_tests": "In tests on ten networks' cells, more k-points moved the value at 300 K by 1% or less, and the Born charges' forces by up to 3%. Twice the atoms raised silicon's by 11%. VASP's force constants, with our own sum, agreed within about 1% in one cell.", "cautions": ["Some of these results are doubtful; see the notes after them."], "at_300_k_w_per_m_k": 1.58, "its_standard_error_over_the_cells": 0.01, "by_cell_at_300_k_w_per_m_k": {"1": 1.64, "2": 1.55, "3": 1.59, "4": 1.54, "5": 1.59, "6": 1.57}, "thermal_diffusivity_at_300_k_mm2_per_s": 0.689, "by_temperature_w_per_m_k": {"100 K": 0.504, "150 K": 0.868, "200 K": 1.17, "250 K": 1.4, "300 K": 1.58, "400 K": 1.82, "500 K": 1.96, "600 K": 2.05}, "notes_on_the_results": {"cautions": ["In cells 1 and 3, halving or doubling the Gaussian changes the value at 300 K by 11 to 14%.", "In every cell, halving or doubling the Gaussian changes the value at 100 K by 22 to 35%."]}}, "minimum_thermal_conductivity": {"method": "Cahill and Pohl's formula, for comparison, with the speeds of sound from Voigt's averages of VASP's r²SCAN+rVV10 elastic constants. For those a learned potential proposed how the ions follow a strain.", "known_error": "For 17 films, the value at 300 K was a median 0.75 of the measured one, and 0.55 to 1.5 for eight in ten. It told them apart no better than one constant does.", "longitudinal_and_transverse_speeds_km_per_s": [11.8, 6.74], "at_300_k_w_per_m_k": 1.8, "at_high_temperature_w_per_m_k": 3.3}, "thermodynamics": {"method": "Our harmonic sums over the same r²SCAN+rVV10 modes of our DFT code, at constant volume.", "known_error": "They weren't checked against measurements. They leave out anharmonicity, expansion, the glass transition and the configurational entropy.", "heat_capacity_j_per_g_k": {"100 K": 0.135, "150 K": 0.293, "200 K": 0.458, "250 K": 0.614, "300 K": 0.752, "400 K": 0.971, "500 K": 1.12, "600 K": 1.23}, "vibrational_entropy_at_300_k_j_per_k_and_mole_of_atoms": 7.79, "zero_point_energy_mev_per_atom": 127.0}, "vibrations": {"method": "Our sums over the same harmonic r²SCAN+rVV10 modes and Allen–Feldman diffusivities of our DFT code, with the cells pooled. A participation ratio is 1 where all atoms share a mode's energy equally.", "known_error": "They weren't checked against measurements. In four cells of various glasses, VASP's wavenumbers agreed within about 5 cm⁻¹ (root mean square). So small a cell describes the lowest band poorly, and overstates a localised mode's participation ratio.", "columns": ["per cent of the modes", "their mean diffusivity in mm²/s", "per cent of the conductivity at 300 K", "their mean participation ratio at Γ", "per cent of the infrared intensity at Γ, by the Born charges of cells 1, 3, 4 and 6"], "by_wavenumber_per_cm": {"0 to 100": [0.4, 5.029, 6.2, null, 0.0], "100 to 200": [3.3, 1.643, 15.8, 0.35, 0.9], "200 to 300": [8.7, 0.903, 20.8, 0.41, 1.8], "300 to 400": [11.0, 0.787, 20.7, 0.42, 3.5], "400 to 500": [10.4, 0.674, 14.6, 0.47, 4.7], "500 to 600": [10.0, 0.547, 9.5, 0.45, 5.6], "600 to 700": [9.9, 0.417, 5.9, 0.42, 6.7], "700 to 800": [9.0, 0.279, 2.9, 0.35, 10.5], "800 to 900": [9.8, 0.199, 1.7, 0.27, 17.9], "900 to 1000": [9.7, 0.179, 1.2, 0.25, 17.7], "1000 to 1100": [6.7, 0.131, 0.5, 0.19, 11.0], "1100 to 1200": [4.9, 0.095, 0.2, 0.14, 9.0], "1200 to 1300": [3.4, 0.046, 0.0, 0.08, 5.6], "1300 to 1400": [1.8, 0.026, 0.0, 0.04, 4.2], "1400 to 1500": [0.7, 0.005, 0.0, 0.03, 0.6], "1500 to 1600": [0.3, 0.0, 0.0, 0.02, 0.1]}}, "dielectric_response": {"method": "Perturbation theory in r²SCAN+rVV10 by our DFT code, on a shifted 2×2×2 mesh, with the ions' part from the harmonic modes at Γ. One soft mode can dominate that part in a cell, so these are medians over cells 1, 3, 4 and 6.", "known_error": "These weren't checked against measurements, and defect levels in a quenched cell's gap can inflate them. In 16 cells the electronic constant was a median 7% above that of a method in VASP, and the static one 11%.", "electronic_dielectric_constant": 8.5, "static_dielectric_constant": 14.3, "mean_born_charges_e": {"B": 1.34, "C": -1.42, "N": -2.84, "Si": 3.25}}, "run_times": ["r²SCAN+rVV10 relaxation, perturbation theory with a field and Allen–Feldman sums in our DFT code, 4 runs (100 atoms): 452 to 502 s each on 16 vCPUs (AMD EPYC).", "r²SCAN+rVV10 relaxation, perturbation theory and Allen–Feldman sums in our DFT code, 2 runs (100 atoms): 339 to 350 s each on 16 vCPUs (AMD EPYC)."]}